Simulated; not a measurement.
{"formula": "BaLaAuS3", "space_group": "Pnma", "property": "orbital make-up of the electronic states", "method": {"name": "r²SCAN+rVV10, with Löwdin's projections of the states", "program": "our DFT code", "known_error": "In our tests on 61 crystals, our DFT code and VASP agreed within 0.05 eV on a centre and 1 point on a share nine times in ten, but another choice of orbitals often changes a share by 10 to 60% of itself, and typically moves a centre by 0.1 eV, or by 0.3 for an early metal's d and 0.7 for a metal's p."}, "notes": ["Our DFT code projects the states on free atoms' orbitals, made orthogonal by Löwdin's method, and our own script averages over energy, so counts and shares are approximate.", "A shell's centre is the mean energy of the middle 80% of its filled states, over all its element's atoms, and its marks are the means around their 10% and 90% points. Its count includes its share of the bonds, so a formally empty shell has one too.", "Energies are from the valence-band top, and states are counted down to −12 eV, or −17 for Ba 5p, La 5d and S 3p. A shell may have gaps between its marks, so its centre is a mean and needn't be a level. Weight in a distant band can pull a mark far out, and the centre too.", "The shares of the highest filled and the lowest empty state are means over any states that are degenerate with them. Those within 0.3 eV can differ, since a flatter band nearby can outweigh that state.", "The rest of the states lies in shells that aren't named, such as most elements' outer s, or in no orbital, as between the atoms. Most metals' empty p shells aren't projected on, so their neighbours' counts and shares take in part of that weight.", "The empty d shell of Ba is projected on for the shares, and not for the counts.", "The d shells of Ba and La are wide enough to take in part of the neighbours' states, so their weight in the filled states can be too high.", "The f shell of La is empty in the free atom, so its count is mixed in from other states, and its weight in the filled states depends much on the projection.", "r²SCAN puts the empty f levels of La too low, so their share of the lowest empty states can be too high.", "These states are calculated without spin–orbit coupling, which would split Au 5d and Ba 5p.", "The remaining notes are on the crystal's structure and ground state.", "The gap in r²SCAN+rVV10 is typically 20 to 30% too narrow, by our tests."], "structure": {"cell": {"a": 11.899, "b": 4.282, "c": 11.757}, "sites": [["Ba", "4c", 0.1828, 0.25, 0.0103], ["La", "4c", 0.0061, 0.25, 0.326], ["Au", "4c", 0.2858, 0.25, 0.7486], ["S", "4c", 0.1117, 0.25, 0.5543], ["S", "4c", 0.288, 0.25, 0.3063], ["S", "4c", 0.4682, 0.25, 0.6496]], "relaxed_in": "r²SCAN+rVV10", "starting_structure": "a calculated one from the Open Quantum Materials Database"}, "values": {"filled_shells": {"Ba 5p": {"electrons_per_atom": 6.0, "centre_eV": -12.54, "lower_mark_eV": -13.4, "upper_mark_eV": -11.4}, "La 5d": {"electrons_per_atom": 1.8, "centre_eV": null, "lower_mark_eV": null, "upper_mark_eV": -1.2}, "La 4f": {"electrons_per_atom": 0.2, "centre_eV": -1.61, "lower_mark_eV": -4.2, "upper_mark_eV": -0.6}, "Au 5d": {"electrons_per_atom": 9.6, "centre_eV": -3.89, "lower_mark_eV": -5.3, "upper_mark_eV": -1.4}, "S 3p": {"electrons_per_atom": 4.9, "centre_eV": -2.39, "lower_mark_eV": -5.0, "upper_mark_eV": -0.8}}, "shares_within_0.3_eV_of_the_valence_band_top_percent": {"S 3p": 60, "Au 5d": 23, "Ba 5d": 6, "La 5d": 3, "La 4f": 2, "the rest": 6}, "shares_within_0.3_eV_of_the_conduction_band_bottom_percent": {"La 5d": 39, "Ba 5d": 29, "S 3p": 10, "La 4f": 7, "Au 5d": 6, "the rest": 9}, "shares_of_the_highest_filled_state_percent": {"S 3p": 60, "Au 5d": 17, "Ba 5d": 9, "La 5d": 4, "La 4f": 1, "the rest": 10}, "shares_of_the_lowest_empty_state_percent": {"La 5d": 36, "Ba 5d": 30, "S 3p": 13, "Au 5d": 9, "La 4f": 4, "the rest": 9}}, "ground_state": {"method": "r²SCAN+rVV10", "program": "our DFT code", "energy_above_hull_meV_per_atom": 40, "magnetic_order": "none"}, "notes_on_the_results": {"notes": ["Part of La 5d lies far down, among the s bands, which pull its lower mark down to −11.9 eV, and can pull its centre too, which comes out at −3.57 eV, so neither is given as a value.", "The highest energy at which Ba 5p holds most of the states is −12.07 eV, with no empty range between that and the next filled states."]}, "run_times": {"this_property": ["Our DFT code, r²SCAN+rVV10 single point with density of states, 2 runs (24 atoms, 54 k-points, 325-point k-mesh for the density of states): 90 s to 1.8 min each on 16 vCPUs (Intel Xeon).", "Of these, the runs added for the analysis of the shells (methods run: r²SCAN+rVV10) used 24 vCPU-minutes.", "Of these, the runs added for the analysis of the band edges (methods run: r²SCAN+rVV10) used 29 vCPU-minutes.", "A calculation may also rest on runs that weren't added for it."]}}